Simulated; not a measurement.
{"formula": "NaHgPO4", "space_group": "Cmcm", "property": "Seebeck coefficient against doping and temperature", "of": {"carriers": "holes"}, "method": {"name": "Boltzmann equation at a constant relaxation time, on HSE06's bands with spin–orbit coupling", "program": "The DFT code and BoltzTraP2 26.3.1", "known_error": "In our only tests with gaps over 1 eV in r²SCAN, on three oxides and TiCoSb, whose gaps reach 2.2 eV, it fell short of all 14 measured coefficients, typically by a third. Our tests had bands that were fitted to HSE06's levels at fewer k-points."}, "notes": ["Each mass is that of one parabolic band with as many holes and the same conductivity or Seebeck coefficient.", "The values without an axis are for grains of all orientations side by side.", "While one sign of carrier conducts, the coefficient depends on how the relaxation time changes with energy, and not on its length. The second set of values has scattering in proportion to the density of states, which in doped crystals missed measurements by more, nearly always falling short, and sometimes had the wrong sign.", "Doping only moves the Fermi level in the static crystal's bands, which is crude at 10²¹ per cm³. Phonon drag and polarons are left out, and whether the crystal can be so doped or so heated isn't calculated.", "The remaining notes are on the crystal's structure and ground state.", "The gap in r²SCAN is typically 20 to 30% too narrow, by our tests."], "caution": "Some of these results are doubtful; see the notes after them.", "structure": {"cell": {"a": 5.858, "b": 9.394, "c": 6.464}, "sites": [["Na", "4a", 0, 0, 0], ["Hg", "4c", 0, 0.3059, 0.25], ["P", "4c", 0, 0.6391, 0.25], ["O", "8f", 0, 0.254, 0.5645], ["O", "8g", 0.2151, 0.5468, 0.25]], "relaxed_in": "r²SCAN", "starting_structure": "a calculated one from the Materials Project"}, "values": {"net_doping_per_cm3": [1e+18, 1e+19, 1e+20, 1e+21], "seebeck_coefficient_microvolt_per_K": {"300 K": [681, 483, 292, 129], "600 K": [777, 578, 381, 191], "900 K": [822, 623, 425, 230]}, "seebeck_coefficient_with_scattering_by_density_of_states_microvolt_per_K": {"300 K": [590, 393, 204, 74], "600 K": [704, 505, 310, 132], "900 K": [762, 563, 366, 175]}, "seebeck_coefficient_by_axis_microvolt_per_K": {"a": {"300 K": [671, 474, 284, 131], "600 K": [782, 584, 387, 200], "900 K": [831, 632, 434, 240]}, "b": {"300 K": [682, 484, 292, 130], "600 K": [782, 584, 386, 197], "900 K": [829, 631, 433, 238]}, "c": {"300 K": [684, 487, 295, 127], "600 K": [771, 572, 375, 182], "900 K": [811, 613, 415, 219]}}, "conductivity_over_relaxation_time_1e18_per_ohm_m_s": {"300 K": [0.015, 0.15, 1.5, 14], "600 K": [0.013, 0.13, 1.2, 12], "900 K": [0.0098, 0.098, 0.97, 9.1]}, "conductivity_over_relaxation_time_by_axis_1e18_per_ohm_m_s": {"a": {"300 K": [0.0099, 0.099, 0.96, 8.5], "600 K": [0.0079, 0.079, 0.79, 7.4], "900 K": [0.0064, 0.064, 0.64, 6.1]}, "b": {"300 K": [0.015, 0.15, 1.4, 13], "600 K": [0.012, 0.12, 1.2, 11], "900 K": [0.0097, 0.097, 0.97, 9.2]}, "c": {"300 K": [0.022, 0.22, 2.2, 20], "600 K": [0.018, 0.18, 1.7, 16], "900 K": [0.013, 0.13, 1.3, 12]}}, "fermi_level_below_the_valence_band_top_eV": {"300 K": [-0.13, -0.07, -0.01, 0.08], "600 K": [-0.34, -0.22, -0.1, 0.04], "900 K": [-0.57, -0.39, -0.21, -0.02]}, "conductivity_mass_in_electron_masses": {"300 K": [1.8, 1.8, 1.9, 2.0], "600 K": [2.2, 2.2, 2.3, 2.4], "900 K": [2.9, 2.9, 2.9, 3.1]}, "seebeck_mass_in_electron_masses": {"300 K": [4.3, 4.3, 4.4, 4.9], "600 K": [4.5, 4.5, 4.5, 4.4], "900 K": [4.2, 4.2, 4.2, 4.1]}, "highest_power_factor_over_relaxation_time_1e10_W_per_m_K2_s": {"300 K": 23, "600 K": 42, "900 K": 48}, "doping_at_that_power_factor_per_cm3": {"300 K": 9e+20, "600 K": 1e+21, "900 K": 1e+21}, "seebeck_coefficient_at_that_power_factor_microvolt_per_K": {"300 K": 138, "600 K": 191, "900 K": 230}, "gap_of_these_bands_eV": 3.27}, "ground_state": {"method": "r²SCAN", "program": "dft", "energy_above_hull_meV_per_atom": 0, "magnetic_order": "none"}, "notes_on_the_results": {"notes": ["HSE06's levels were calculated at every k-point. A rough fit to them, from r²SCAN's bands, served only to choose the first of those k-points.", "The bands have a gap of 3.27 eV, against a gap of 2.15 eV in r²SCAN with spin–orbit coupling.", "Within 0.3 eV of their top, the valence bands have maxima at a point near k = (0.17, 1, 0.5) (2 valleys), at the zone-boundary point k = (0, 1, 0.5) (one valley, shared by 2 bands, 0.20 eV lower) and at the zone-boundary point k = (0, 1, 0) (one valley, 0.28 eV lower). Here k is in the reciprocal axes of the conventional cell. Valleys with a barrier of under 15 meV between them count as one. Where two bands cross, the interpolation can make the crossing look like a valley.", "The sums count the calculated bands' states within 1.2 eV of the band edges, with BoltzTraP2's limit on the Fermi function's argument (fd._FD_XMAX) set to 60. For the second set, our script finds the mean squared velocity at each energy in bins of 0.005 meV, on up to eight randomly shifted k-meshes.", "BoltzTraP2 interpolated the bands from 216 k-points that symmetry leaves distinct, and misses further points near the edges by about 1 meV. As a check, the sums were repeated with those further points in the interpolation, with other random shifts. That changes the given tables of Seebeck coefficients and conductivities by 2% or less, with a coefficient's size taken as at least 86 μV/K and at most 500.", "The highest power factor is sought among the dopings of 10¹⁷ to 10²¹ per cm³ that give the coefficient the carriers' own sign, and leave the Fermi level within 0.5 eV of the gap. At 600 and 900 K it is still rising at one of those limits."]}, "run_times": {"this_property": ["r²SCAN+SOC single point with band energies, 6 runs (14 atoms, 48 k-points): from 6 s (bands at 4 k-points) to 21 s (bands at 82 k-points) on 16 vCPUs (AMD EPYC), summing to 77 s.", "Gaussian-process model of a hybrid's correction to the bands, 3 runs: 1 to 2 s each on 4 vCPUs (AMD EPYC), summing to 5 s.", "HSE06+SOC single point with band energies, 2 runs (14 atoms, 3×3×3 k-mesh, light settings): 60 s (bands at 18 k-points) and 74 s (bands at 12 k-points) on 16 vCPUs (AMD EPYC).", "HSE06+SOC single point with band energies, 3 runs (14 atoms, 3×3×3 k-mesh, light settings): from 2.1 min (bands at 4 k-points) to 16 min (bands at 128 k-points) on 16 vCPUs (Intel Xeon), summing to 28 min.", "BoltzTraP2, band interpolation and Boltzmann transport, 2 runs (14 atoms, 9 bands): 27 s (256 irreducible k-points) and 32 s (216 irreducible k-points) on 4 vCPUs (Intel Xeon).", "BoltzTraP2, band interpolation and search for valleys (14 atoms, 9 bands, 216 irreducible k-points): 5 s on 4 vCPUs (Intel Xeon).", "Together these used 8.4 vCPU-hours."]}}